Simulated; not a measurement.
{"formula": "KNa2IrCl6", "space_group": "R3", "property": "spin–orbit splittings at the band edges", "method": {"name": "r²SCAN with spin–orbit coupling", "program": "dft", "known_error": "In our tests on 11 semiconductors with no atom heavier than tellurium, r²SCAN's split-off energies were typically 5% under the measured ones (in Carrier and Wei, arXiv:cond-mat/0403409), while its gaps are usually too narrow, and its spin splittings have had only one test against measurement (Sakano et al., arXiv:1205.3005)."}, "notes": ["The bands, and so the gap, were made self-consistent with spin–orbit coupling, with no atom moved.", "Coordinates of k are in the reciprocal axes of the conventional cell.", "The remaining notes are on the crystal's structure and ground state.", "In our tests on compounds of Rh, Ir, Pd, Pt or Au with oxygen or a halogen, the gap in r²SCAN+rVV10 was typically 30 to 50% narrower than HSE06's, which may itself be too wide.", "With spin–orbit coupling a gap in r²SCAN+rVV10 is usually too narrow, so it needn't be nearer the real one than the gap without."], "caution": "Some of these results are doubtful; see the notes after them.", "values": {"r²SCAN_gap_without_the_coupling_eV": 2.59, "r²SCAN_gap_with_the_coupling_eV": 2.4, "valence_top_at": "near k = (0.33, 0, 1.33)", "conduction_bottom_at": "near k = (0.08, 0.42, 0.92)", "valence_spin_splitting_meV": 9, "conduction_spin_splitting_meV": 6, "conduction_spin_splitting_coefficient_α_eV_Å": "under 0.05"}, "structure": {"cell": {"a": 6.826, "c": 18.482}, "sites": [["K", "3a", 0, 0, 0], ["Na", "3a", 0, 0, 0.1905], ["Na", "3a", 0, 0, 0.7075], ["Ir", "3a", 0, 0, 0.5135], ["Cl", "9b", 0.0481, 0.3771, 0.1076], ["Cl", "9b", 0.0684, 0.6858, 0.2566]], "relaxed_in": "r²SCAN+rVV10", "starting_structure": "a calculated one from the Alexandria database"}, "ground_state": {"method": "r²SCAN+rVV10", "program": "dft", "energy_above_hull_meV_per_atom": 58, "magnetic_order": "none"}, "notes_on_the_results": {"notes": ["Without the coupling, the valence edge at the zone-boundary point k = (0, 0.5, 1) has three levels within 333 meV. With it, the second pair of levels there lies 536 meV lower than the first, and the third 758 meV lower. The closest fit to one threefold level has a split-off energy of 602 meV, with the reverse of the coupling's sign in p orbitals. That doesn't count as a value, since levels so far apart may be unrelated, and fit by chance.", "Without the coupling, the conduction edge isn't a threefold level that lies clear of the other bands, so it gets no split-off energy.", "Spins at the valence edge: the band's two branches lie 9.2 meV apart. The edge is a valley away from the k-points at which time reversal makes them meet, so it has no linear coefficient. Of such points the band comes nearest to the edge at the zone-boundary point k = (0, 0.5, 1), 13 meV lower, near which its branches part by 2αk, with α of 0.05 eV Å along [2 1 1], under 0.05 roughly along [2 3 0], and next to nothing at right angles to both.", "Spins at the conduction edge: the band's two branches lie 6.2 meV apart. The edge lies 0.093 Å⁻¹ from the zone-boundary point k = (0, 0.5, 1), where time reversal makes them meet, and 1.6 meV lower than the band there. Near that point they have no splitting that is linear in k, or one with a coefficient under 0.05 eV Å. The fit gives about 0.047, which is too small to be resolved here."]}, "run_times": {"this_property": ["r²SCAN single point, 2 runs (10 atoms): 10 s (50 k-points) and 27 s (196 k-points) on 4 vCPUs (Intel Xeon).", "r²SCAN single point with band energies, 2 runs (10 atoms, 50 k-points): 14 s (bands at 15 k-points) and 20 s (bands at 42 k-points) on 4 vCPUs (Intel Xeon).", "r²SCAN+SOC single point with band energies (10 atoms, 50 k-points, with a search for the band edges over many further k-points): 23 s on 16 vCPUs (Intel Xeon).", "Together these used 11 vCPU-minutes."]}}